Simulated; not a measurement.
{"formula": "YSb", "space_group": "Fm-3m", "property": "the elastic constants, and the bulk, shear and Young's moduli", "method": {"name": "small strains, starting from the crystal as relaxed in r²SCAN+D4", "program": "our DFT code", "run_in": "r²SCAN+D4", "as_run": ["Our DFT code strained the relaxed crystal, in r²SCAN+D4."], "in_general": "The cell is strained slightly along each independent direction, its atoms are relaxed, and the elastic constants are read from the stresses, in the ground state's own method and magnetic order. The moduli are Hill's means for a dense polycrystal at 0 K. They say how a perfect crystal gives at first, and nothing of when it yields or breaks. Our DFT code, VASP or ABINIT gives the forces and stresses, and our own scripts fit the constants to them. Outside our DFT code they also relax the atoms, and they correct VASP's stress for its cutoff."}, "notes": ["Our DFT code strained the relaxed crystal, in r²SCAN+D4."], "structure": {"cell": {"a": 6.189}, "sites": [["Y", "4a", 0, 0, 0], ["Sb", "4b", 0.5, 0.5, 0.5]], "relaxed_in": "r²SCAN+D4", "starting_structure": "a measured one from the Crystallography Open Database"}, "values": {"bulk_modulus_in_GPa": 65, "shear_modulus_in_GPa": 41, "Young's_modulus_in_GPa": 102}, "notes_on_the_results": {"notes": ["Elastic constants in GPa (atoms relaxed under strains of about 2%): C₁₁ = 158, C₁₂ = 19.0, C₄₄ = 28.5.", "A polycrystal, by Hill's mean: bulk modulus 65.3 GPa, shear modulus 41.1 GPa, Young's modulus 102 GPa, Poisson's ratio 0.24.", "A scan of these strained cells with the program dftd4 found no sharp step in D4."]}, "run_times": {"this_calculation": ["Our DFT code, r²SCAN+D4 relaxation in a fixed cell for the elastic constants, 2 runs (2 atoms, 19×19×19 k-mesh, 1 step): 5 to 7 s each on 16 vCPUs (AMD EPYC).", "Our DFT code, r²SCAN+D4 relaxation in a fixed cell for the elastic constants (2 atoms, 19×19×19 k-mesh, 1 step): 8 s on 4 vCPUs (AMD EPYC).", "dftd4, D4 dispersion coefficients under strain (2 atoms): 1 s on 4 vCPUs (Intel Xeon).", "Together these used 3.8 vCPU-minutes."]}}